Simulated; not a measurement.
{"formula": "MnCuAuZn", "space_group": "F-43m", "property": "Mössbauer parameters", "of": {"nucleus": "197Au"}, "method": {"name": "r²SCAN", "program": "dft", "known_error": "In our tests on ten salts, and no alloy, its splittings missed the measured ones by 0.4 mm/s on average, and by as much where they were small."}, "notes": ["The parameters are for atoms at rest. They are calculated with harder PAW data than usual. Velocities are for the γ ray of 77.3 keV.", "The hyperfine field rests on the calculated magnetic order, leaves out its orbital and dipolar parts, which can be as large, and isn't given as a value. It has hardly been tested at this nucleus, and may be several times off.", "The line was fitted to shifts from −1.47 to +2.45 mm/s, so one outside that range may be further off.", "The values leave out spin–orbit coupling.", "The remaining notes are on the crystal's structure and ground state.", "r²SCAN can give a metal moments that are too large, or that the real one lacks, and can choose the wrong order."], "structure": {"cell": {"a": 6.148}, "sites": [["Mn", "4a", 0, 0, 0], ["Cu", "4c", 0.25, 0.25, 0.25], ["Au", "4d", 0.75, 0.75, 0.75], ["Zn", "4b", 0.5, 0.5, 0.5]], "relaxed_in": "r²SCAN", "starting_structure": "a calculated one from the Open Quantum Materials Database"}, "values": {"sites": {"Au": {"isomer_shift_mm_per_s": null, "quadrupole_splitting_mm_per_s": 0, "contact_hyperfine_field_T": null}}}, "ground_state": {"method": "r²SCAN", "program": "dft", "energy_above_hull_meV_per_atom": 59, "magnetic_order": "ferromagnetic"}, "notes_on_the_results": {"notes": ["At Au the isomer shift comes out as +3.77 mm/s.", "At Au the calculation gives a contact hyperfine field of −183.0 T, counted as positive along the crystal's net spin moment.", "By Löwdin's projections, Au's d orbitals hold 9.71 electrons. These counts move charge from anions to cations, so they compare only between sites with like neighbours, and to about 0.03 electron.", "The isomer shift is against a source in Pt, from the density at the nucleus by a straight line that is fitted to the measured shifts of 12 sites. It misses those by nearly a fifth of their range, so the shift isn't given as a value."]}, "run_times": {"this_property": ["r²SCAN single point with electric field gradients (4 atoms, 26×26×26 k-mesh, spin-polarised, 800 eV cutoff): 92 s on 16 vCPUs (AMD EPYC).", "r²SCAN single point with electric field gradients (4 atoms, 19×19×19 k-mesh, spin-polarised, 800 eV cutoff): 2.3 min on 4 vCPUs (AMD EPYC).", "r²SCAN single point (4 atoms, 15×15×15 k-mesh, spin-polarised): 53 s on 4 vCPUs (AMD EPYC).", "Together these used 37 vCPU-minutes."]}}